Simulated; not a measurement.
{"material": "amorphous Ta₀.₆Hf₀.₄O₂.₃ on monolayer WS₂", "family": "amorphous insulators on monolayer channels", "design": {"channel": "WS2", "host": "Ta", "guest": "Hf", "share": 0.4, "nitrogen": 0}, "what": "one cell of amorphous Ta₀.₆Hf₀.₄O₂.₃", "formula": "Hf12Ta18O69", "method": "Quenched from the melt with the learned potential PET-MAD, which also gave the vibrations, and relaxed with its cell in r²SCAN (our DFT code). The gap with vibrations is from one snapshot, so its difference from the gap at rest is noisy. A gap is at Γ. It passes over one filled level for every 20 anions, and up to as many empty ones that are spread over fewer than ten atoms. The optical permittivity is from r²SCAN in VASP.", "check_against_measurements": {"summary": "This method failed its check, against 20 barriers for holes by photoemission on MoS₂ and WS₂ of one or more layers. A change of insulator was 1.31 eV off (root mean square), where 0.5 was allowed and predicting no change gives 1.28. The values were 1.0 eV off, and the worst, one each of TiO₂ and ZnO, 2.5 eV. Three changes of channel on silica were 0.95 eV off, against 0.57. Six conduction edges by internal photoemission were from 0.4 eV too low to 1.4 eV too high. These figures are from before hydrogen was tethered to the anions in the melt. The channel's gap, which the barrier for electrons subtracts, is unchecked, as are the density, the permittivity and the bonds.", "properties": {}}, "caveats": ["By our own rule, a cell is partly crystallised if its cations' strongest Bragg peak is over half a perfect crystal's. Glassy ones have 0.15 to 0.4 of it, and some lie between.", "The hybrid's gaps of these glasses can miss those of real films by about 2 eV either way. Silica's is 9.9 eV against a measured 8.9 (Afanas'ev and Stesmans, 2000)."], "quench_ps": 13.8, "partly_crystallised": false, "density_g_cm3": 7.697, "optical_permittivity_zz": 4.103, "gap_ev": {"r2scan": 4.119, "hse06": 5.195, "dielectric_dependent_pbe0": 5.906, "dielectric_dependent_pbe0_with_vibrations": 5.426}, "cations": {"Hf": {"anions_around": 5.917, "median_bond_angstrom": 2.072}, "Ta": {"anions_around": 5.833, "median_bond_angstrom": 1.986}}, "largest_force_left_ev_angstrom": 0.058, "structure_from_learned_potential": {"lattice_angstrom": [[11.186, 0.0, 0.0], [0.0, 11.186, 0.0], [0.0, 0.0, 11.186]], "sites_fractional": [["O", 0.295, 0.2861, 0.8573], ["Hf", 0.9422, 0.8332, 0.4873], ["Ta", 0.4016, 0.2602, 0.236], ["Hf", 0.9475, 0.2071, 0.9935], ["O", 0.3225, 0.0757, 0.5971], ["O", 0.577, 0.0483, 0.4419], ["O", 0.8873, 0.1766, 0.5509], ["Hf", 0.05, 0.1204, 0.5179], ["Hf", 0.0057, 0.5146, 0.523], ["O", 0.1827, 0.4632, 0.4871], ["O", 0.6476, 0.9315, 0.2446], ["O", 0.3722, 0.4439, 0.2386], ["Ta", 0.2116, 0.3768, 0.9881], ["Ta", 0.1255, 0.9723, 0.9583], ["O", 0.8745, 0.6348, 0.2371], ["O", 0.5637, 0.2064, 0.8627], ["O", 0.9795, 0.3236, 0.1422], ["O", 0.5238, 0.8564, 0.0438], ["Ta", 0.9659, 0.4985, 0.1603], ["O", 0.2185, 0.2945, 0.3214], ["Ta", 0.6795, 0.908, 0.0876], ["Hf", 0.1739, 0.7108, 0.9965], ["O", 0.4481, 0.2678, 0.3951], ["O", 0.9257, 0.6596, 0.4789], ["O", 0.7408, 0.6368, 0.8432], ["O", 0.7458, 0.7387, 0.0754], ["O", 0.3502, 0.4791, 0.7309], ["O", 0.6134, 0.4236, 0.9592], ["O", 0.5954, 0.4336, 0.7155], ["Ta", 0.6938, 0.5812, 0.9896], ["O", 0.9764, 0.0595, 0.8887], ["O", 0.1438, 0.0391, 0.3912], ["Ta", 0.6894, 0.7381, 0.7021], ["O", 0.0125, 0.6451, 0.0692], ["O", 0.0721, 0.3131, 0.9241], ["O", 0.6611, 0.0563, 0.9946], ["O", 0.6146, 0.835, 0.5779], ["Ta", 0.4414, 0.8016, 0.9037], ["O", 0.2722, 0.8832, 0.976], ["O", 0.0482, 0.8456, 0.8686], ["O", 0.6453, 0.2599, 0.5599], ["O", 0.6075, 0.5574, 0.1682], ["Ta", 0.6261, 0.0407, 0.8136], ["O", 0.2728, 0.6332, 0.3448], ["O", 0.4267, 0.8422, 0.4099], ["O", 0.1748, 0.5445, 0.9018], ["Hf", 0.9053, 0.9371, 0.7694], ["O", 0.2644, 0.2677, 0.1028], ["O", 0.7501, 0.179, 0.3725], ["Hf", 0.4696, 0.1645, 0.5362], ["O", 0.5245, 0.6475, 0.9709], ["O", 0.8026, 0.1872, 0.1279], ["Ta", 0.7381, 0.1039, 0.5403], ["O", 0.0846, 0.8469, 0.0979], ["O", 0.8296, 0.4968, 0.0486], ["O", 0.0841, 0.5736, 0.672], ["O", 0.1502, 0.4762, 0.1366], ["O", 0.7012, 0.6066, 0.6074], ["O", 0.338, 0.1044, 0.2418], ["Ta", 0.2092, 0.4645, 0.3235], ["O", 0.1293, 0.8091, 0.4701], ["O", 0.2923, 0.7217, 0.8403], ["O", 0.7249, 0.8897, 0.8363], ["O", 0.5291, 0.7444, 0.7725], ["O", 0.6701, 0.7337, 0.3653], ["Ta", 0.2377, 0.5922, 0.7379], ["Ta", 0.6911, 0.4286, 0.5782], ["Ta", 0.9276, 0.7901, 0.1529], ["O", 0.541, 0.2596, 0.1467], ["O", 0.481, 0.9568, 0.8382], ["Hf", 0.4357, 0.5543, 0.1047], ["O", 0.9989, 0.1989, 0.3438], ["O", 0.0018, 0.971, 0.6116], ["Hf", 0.7128, 0.5758, 0.3068], ["O", 0.5808, 0.0712, 0.6542], ["Hf", 0.6644, 0.2497, 0.0095], ["O", 0.7839, 0.0667, 0.7183], ["Hf", 0.4712, 0.3704, 0.8227], ["O", 0.0362, 0.4944, 0.3272], ["O", 0.3814, 0.4444, 0.9789], ["Ta", 0.2644, 0.1734, 0.7236], ["O", 0.4154, 0.2605, 0.6795], ["O", 0.133, 0.2257, 0.6373], ["O", 0.6332, 0.4727, 0.4284], ["O", 0.2099, 0.0599, 0.8356], ["O", 0.9412, 0.8488, 0.3057], ["O", 0.8097, 0.2627, 0.9088], ["Ta", 0.283, 0.756, 0.4543], ["O", 0.8515, 0.7995, 0.6603], ["O", 0.3137, 0.6778, 0.0944], ["O", 0.8606, 0.4214, 0.5691], ["Ta", 0.5968, 0.8782, 0.4162], ["Ta", 0.8542, 0.2538, 0.2744], ["Hf", 0.1612, 0.137, 0.2483], ["O", 0.8231, 0.42, 0.2792], ["O", 0.3053, 0.6867, 0.6008], ["O", 0.8556, 0.9281, 0.0859], ["O", 0.0872, 0.0877, 0.087], ["O", 0.787, 0.9507, 0.4738]]}, "structure_after_r2scan": {"lattice_angstrom": [[11.027, 0.085, 0.102], [0.085, 11.353, 0.01], [0.102, 0.01, 11.207]], "sites_fractional": [["O", 0.2947, 0.2888, 0.8586], ["Hf", 0.9461, 0.8338, 0.4867], ["Ta", 0.4013, 0.2614, 0.2368], ["Hf", 0.9504, 0.2085, 0.9927], ["O", 0.3153, 0.0827, 0.5958], ["O", 0.5744, 0.0468, 0.4442], ["O", 0.8868, 0.1732, 0.5528], ["Hf", 0.0532, 0.1208, 0.5206], ["Hf", 0.0068, 0.5147, 0.5267], ["O", 0.1872, 0.4634, 0.4888], ["O", 0.6459, 0.9291, 0.244], ["O", 0.3728, 0.4428, 0.2363], ["Ta", 0.2103, 0.3806, 0.9885], ["Ta", 0.1229, 0.972, 0.9586], ["O", 0.8723, 0.6316, 0.2406], ["O", 0.5629, 0.2054, 0.8633], ["O", 0.9819, 0.3231, 0.1445], ["O", 0.5233, 0.8542, 0.0412], ["Ta", 0.9656, 0.4977, 0.1633], ["O", 0.2179, 0.2966, 0.3205], ["Ta", 0.6788, 0.9067, 0.0866], ["Hf", 0.1697, 0.7121, 0.9899], ["O", 0.448, 0.2684, 0.3951], ["O", 0.9354, 0.6622, 0.4831], ["O", 0.745, 0.6378, 0.8454], ["O", 0.747, 0.7381, 0.0767], ["O", 0.3535, 0.4784, 0.7301], ["O", 0.6173, 0.4228, 0.9597], ["O", 0.5993, 0.4309, 0.718], ["Ta", 0.694, 0.5782, 0.9891], ["O", 0.9749, 0.0588, 0.8895], ["O", 0.1437, 0.0425, 0.3871], ["Ta", 0.6931, 0.7353, 0.7022], ["O", 0.0127, 0.6449, 0.0727], ["O", 0.0714, 0.317, 0.9238], ["O", 0.6591, 0.055, 0.9939], ["O", 0.6176, 0.8336, 0.5799], ["Ta", 0.4391, 0.802, 0.9045], ["O", 0.2729, 0.8821, 0.9701], ["O", 0.0493, 0.8468, 0.8657], ["O", 0.6453, 0.2609, 0.5566], ["O", 0.6044, 0.5602, 0.1685], ["Ta", 0.6251, 0.039, 0.8144], ["O", 0.2745, 0.6314, 0.3411], ["O", 0.4304, 0.84, 0.4108], ["O", 0.1745, 0.5449, 0.9016], ["Hf", 0.9066, 0.9358, 0.7693], ["O", 0.2639, 0.2712, 0.1016], ["O", 0.7515, 0.1765, 0.3728], ["Hf", 0.4665, 0.1655, 0.5359], ["O", 0.5247, 0.6459, 0.9708], ["O", 0.8045, 0.1881, 0.1259], ["Ta", 0.7365, 0.1032, 0.541], ["O", 0.0813, 0.8464, 0.0932], ["O", 0.8335, 0.497, 0.0498], ["O", 0.0828, 0.5706, 0.6759], ["O", 0.1499, 0.4768, 0.1374], ["O", 0.7039, 0.6041, 0.6106], ["O", 0.3389, 0.1084, 0.2387], ["Ta", 0.21, 0.4651, 0.325], ["O", 0.1341, 0.8145, 0.4657], ["O", 0.2917, 0.7201, 0.8355], ["O", 0.7264, 0.8902, 0.8385], ["O", 0.5316, 0.7434, 0.7742], ["O", 0.672, 0.7332, 0.3666], ["Ta", 0.2392, 0.5915, 0.7358], ["Ta", 0.6897, 0.4268, 0.5763], ["Ta", 0.9236, 0.7858, 0.1536], ["O", 0.5441, 0.263, 0.1472], ["O", 0.4797, 0.9545, 0.8377], ["Hf", 0.4316, 0.5555, 0.1036], ["O", 0.9978, 0.2042, 0.3467], ["O", 0.0047, 0.9711, 0.6102], ["Hf", 0.7072, 0.575, 0.3076], ["O", 0.5795, 0.0748, 0.6554], ["Hf", 0.6651, 0.2472, 0.0072], ["O", 0.7831, 0.0638, 0.7181], ["Hf", 0.4713, 0.3681, 0.8234], ["O", 0.0346, 0.4914, 0.3313], ["O", 0.382, 0.4456, 0.9782], ["Ta", 0.2602, 0.1779, 0.7271], ["O", 0.4139, 0.2608, 0.68], ["O", 0.1253, 0.2283, 0.6437], ["O", 0.6252, 0.478, 0.4328], ["O", 0.2108, 0.0639, 0.8396], ["O", 0.9384, 0.8434, 0.3055], ["O", 0.8123, 0.2614, 0.9062], ["Ta", 0.287, 0.7527, 0.4506], ["O", 0.8552, 0.8006, 0.6605], ["O", 0.3095, 0.6793, 0.0883], ["O", 0.8609, 0.419, 0.5642], ["Ta", 0.6013, 0.8784, 0.4195], ["Ta", 0.8527, 0.2548, 0.2733], ["Hf", 0.1591, 0.1424, 0.2464], ["O", 0.818, 0.4191, 0.2802], ["O", 0.3049, 0.6828, 0.5966], ["O", 0.8553, 0.9248, 0.0848], ["O", 0.0874, 0.0873, 0.0868], ["O", 0.7864, 0.9507, 0.4736]]}, "run_times": ["r²SCAN and HSE06 on the channel in our DFT code, 2 runs (3 to 12 atoms): 22 to 28 s each on 16 vCPUs (AMD EPYC, Intel Xeon).", "melt, quench and vibrations of the glass with PET-MAD, 6 runs (99 atoms): 2,014 to 2,420 s each on 4 vCPUs (AMD EPYC).", "r²SCAN relaxation of the glass in our DFT code, 6 runs (99 atoms): 110 to 450 s each on 16 vCPUs (AMD EPYC, Intel Xeon).", "levels of the glass in our DFT code, once with HSE06 and twice with dielectric-dependent PBE0, 6 runs (99 atoms): 310 to 580 s each on 16 vCPUs (AMD EPYC, Intel Xeon).", "melt and quench of the film with PET-MAD, 16 runs (121 atoms): 1,759 to 2,041 s each on 4 vCPUs (AMD EPYC).", "relaxation of the sheet on the film with PET-MAD and D3, 16 runs (157 atoms): 430 to 992 s each on 4 vCPUs (AMD EPYC).", "r²SCAN+rVV10 relaxation of the stack in our DFT code, 16 runs (157 atoms): 80 to 158 s each on 16 vCPUs (AMD EPYC, Intel Xeon)."]}